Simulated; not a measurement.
{"formula": "ZnSnP4O12", "space_group": "C2/c", "property": "relaxed structure and formation energy", "method": {"name": "r²SCAN", "program": "dft", "known_error": "On oxides and halides in our tests, it missed measured formation enthalpies by 0.07 eV per atom and volumes by 1% on average. Its competing phases and elements may have used any of our builds. Put on one zero, their energies agreed within 0.13 meV per atom in nine of ten, but about one magnetic run in fifty ended in another state."}, "notes": ["The values with spin–orbit coupling rest on a further run, with no atom moved. All the others leave it out.", "The hull is built from a list of measured and predicted phases of these elements, in the same method. Most of those were relaxed by a learned potential and then loosely by DFT, which in a few left the potential's cell as it was.", "A label such as P1 counts that element's sites, in the structure's order.", "Our list of phases has no other structure of this formula, so none was compared.", "The relaxed crystal is itself among the listed phases, one from the Materials Project.", "The gap in r²SCAN is typically 20 to 30% too narrow, by our tests."], "structure": {"cell": {"a": 12.446, "b": 8.534, "c": 10.664, "beta": 119.88}, "sites": [["Zn", "4e", 0, 0.5152, 0.25], ["Sn", "4c", 0.25, 0.25, 0], ["P", "8f", 0.0089, 0.2466, 0.4845], ["P", "8f", 0.1879, 0.003, 0.6822], ["O", "8f", 0.0221, 0.2941, 0.9013], ["O", "8f", 0.047, 0.3664, 0.4145], ["O", "8f", 0.1102, 0.1579, 0.1408], ["O", "8f", 0.1098, 0.1097, 0.5422], ["O", "8f", 0.1935, 0.4643, 0.8154], ["O", "8f", 0.1912, 0.0677, 0.8121]], "relaxed_in": "r²SCAN", "before_relaxation": {"source": "a calculated one from the Materials Project", "space_group": "C2/c", "cell": {"a": 12.43, "b": 8.745, "c": 10.992, "beta": 120.23}, "sites": [["Zn", "4e", 0, 0.5072, 0.25], ["Sn", "4c", 0.25, 0.25, 0], ["P", "8f", 0.0134, 0.2418, 0.4865], ["P", "8f", 0.1939, 0.0096, 0.683], ["O", "8f", 0.026, 0.2884, 0.9088], ["O", "8f", 0.0357, 0.361, 0.4053], ["O", "8f", 0.0889, 0.1218, 0.1238], ["O", "8f", 0.1377, 0.1392, 0.5622], ["O", "8f", 0.1928, 0.4492, 0.8203], ["O", "8f", 0.2102, 0.0634, 0.8196]]}}, "values": {"formation_energy_eV_per_atom": -2.096, "energy_above_hull_meV_per_atom": 82, "cohesive_energy_eV_per_atom": 5.01, "band_gap_eV": 4.45, "gap_is_direct": false, "least_direct_gap_eV": 4.54, "density_g_per_cm3": 3.38, "volume_Å3_per_atom": 13.64, "magnetic_order": "none", "formation_energy_with_spin_orbit_eV_per_atom": -2.094, "band_gap_with_spin_orbit_eV": 4.41, "least_direct_gap_with_spin_orbit_eV": 4.5, "dimensions_of_bonding": 3, "is_polar": false, "nearest_neighbours_Å": {"P–O": 1.47, "Zn–O": 2.0, "Sn–O": 2.35}, "neighbours": {"Zn": "6 O (2 at 2.00, 2 at 2.15 and 2 at 2.21 Å) [ZnO₆ octahedron, uneven bonds, angles 84 to 101°]", "Sn": "8 O (6 at 2.35 to 2.52 and 2 at 2.92 Å)", "P1 and P2": "4 O at 1.47 to 1.61 Å", "O1 and O5": "1 P at 1.50 Å, 1 Zn at 2.15 to 2.21 Å (P–O–Zn 143 to 157°) and 1 Sn at 2.51 to 2.52 Å", "O2": "1 P at 1.48 Å and 1 Zn at 2.00 Å (P–O–Zn 149°)", "O3": "2 P at 1.61 Å (144° apart) and 1 Sn at 2.92 Å", "O4": "2 P at 1.60 Å (140° apart)", "O6": "1 P at 1.47 Å and 1 Sn at 2.35 Å (P–O–Sn 154°)"}, "shortest_distances_of_other_pairs_Å": {"Sn–P": 3.25, "Zn–Sn": 3.54}, "lowest_mixture_of_other_formulas": [{"formula": "ZnP2O6", "space_group": "C2/c", "share_of_atoms": 0.49, "formation_energy_eV_per_atom": -2.219, "structure_is_from": "the Materials Project"}, {"formula": "SnP2O7", "space_group": "P-1", "share_of_atoms": 0.428, "formation_energy_eV_per_atom": -2.238, "structure_is_from": "the Materials Project"}, {"formula": "Sn2P2O7", "space_group": "P-1", "share_of_atoms": 0.064, "formation_energy_eV_per_atom": -2.061, "structure_is_from": "the Materials Project"}, {"formula": "ZnSnP14", "space_group": "Pnma", "share_of_atoms": 0.018, "formation_energy_eV_per_atom": -0.089, "structure_is_from": "the Materials Project"}], "energy_above_that_mixture_meV_per_atom": 82}, "notes_on_the_results": {"notes": ["DFT reaches this structure both by itself and after a learned potential has taken the relaxation's first steps. No distortion of lower symmetry was looked for, except any that an order of spins or orbitals brings, so the crystal may be unstable against one.", "Through its 6 O, Zn shares edges with 2 Sn, and corners with 6 P. Through its 8 O, Sn shares edges with 2 Zn and 4 P, and corners with 2 P. Through its 4 O, P1 shares an edge with 1 Sn, and corners with 2 Zn and 2 P (P–O–P 140 to 144°). Through its 4 O, P2 shares an edge with 1 Sn, and corners with 1 Zn, 1 Sn and 2 P (P–O–P 140 to 144°).", "The formation energy is relative to hcp Zn, grey Sn, black P (measured enthalpies usually start from red P or else from white P, which lies higher) and O₂ molecules.", "No moments survive from a start with parallel spins.", "The band gap is indirect, from Γ to a point near k = (0.63, 0, −0.54). The least direct gap lies at a point near k = (0.55, 0, −0.43). Here k is in the reciprocal axes of the conventional cell."]}, "run_times": {"relaxation_and_ground_state": ["The learned potential PET-MAD, first guess at the structure, which DFT may not use (36 atoms): 14 s on 4 vCPUs (Intel Xeon).", "r²SCAN single point, 3 runs (36 atoms): from 11 s (18 k-points, spin-polarised) to 16 s (84 k-points) on 16 vCPUs (AMD EPYC), summing to 39 s.", "r²SCAN single point (36 atoms, 16 k-points): 9 s on 4 vCPUs (AMD EPYC).", "r²SCAN relaxation, 2 runs (36 atoms): 13 s (18 k-points, 9 steps) and 19 s (15 k-points, 12 steps) on 16 vCPUs (AMD EPYC).", "r²SCAN single point with band energies, 2 runs (36 atoms, 18 k-points): 10 s (bands at 25 k-points) and 21 s (bands at 66 k-points) on 16 vCPUs (AMD EPYC).", "r²SCAN+SOC single point with band energies (36 atoms, 16 k-points, bands at 13 k-points): 30 s on 16 vCPUs (AMD EPYC).", "Together these used 37 vCPU-minutes."]}}